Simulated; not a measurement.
{"formula": "Ba2MgB2S6", "space_group": "R-3m", "property": "band gap", "method": {"name": "HSE06, without phonons or spin–orbit coupling, but for the values that name the coupling", "program": "dft", "known_error": "In our tests on 150 semiconductors to which it gave 1 to 4 eV, HSE06 missed the measured gap by 0.3 eV on average, and was up to about 1 eV too narrow in ionic ones."}, "values": {"band_gap_eV": 1.59, "gap_type": "direct", "valence_top_at": "Γ", "conduction_bottom_at": "Γ", "least_direct_gap_eV": 1.59, "band_gap_with_spin_orbit_eV": 1.59}, "structure": {"cell": {"a": 6.543, "c": 20.086}, "sites": [["Ba", "6c", 0, 0, 0.2274], ["Mg", "3a", 0, 0, 0], ["B", "6c", 0, 0, 0.4139], ["S", "18h", 0.1603, 0.8397, 0.5828]], "relaxed_in": "r²SCAN", "starting_structure": "a calculated one from the Open Quantum Materials Database"}, "ground_state": {"method": "r²SCAN", "program": "dft", "energy_above_hull_meV_per_atom": 73, "band_gap_eV": 1.08, "magnetic_order": "none"}, "notes_on_the_results": {"notes": ["Spin–orbit coupling doesn't change the gap in r²SCAN on this structure, and so is taken not to change HSE06's."]}, "run_times": {"this_property": ["HSE06 single point (11 atoms, 4×4×4 k-mesh): 11 s on 16 vCPUs (AMD EPYC).", "r²SCAN+SOC single point with band energies (11 atoms, 50 k-points, with a search for the band edges over many further k-points): 7 s on 16 vCPUs (AMD EPYC).", "Together these used 4.8 vCPU-minutes.", "Of these, the runs added for a study of the band edges with spin–orbit coupling (methods run: r²SCAN+SOC) used 1.9 vCPU-minutes.", "A calculation may also rest on runs that weren't added for it."]}}